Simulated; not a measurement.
{"film": "amorphous InGaZnO₄ of low density (5.53 g/cm³)", "defect": "one added H", "method": "Plane-wave PAW DFT in VASP 6.6.1, with the potentials In_d, Ga_d_GW, Zn, O and H, at 450 eV, in a periodic amorphous cell of about 72 metal atoms, made self-consistent at the one k-point (¼, ¼, ¼). Each run begins with a rough one in PBEsol, which in a charged cell gives a BRMIX warning, as it starts from neutral atoms. Every run is a single point at a structure that r²SCAN relaxed in our DFT code, in a cell that a learned potential had quenched. A defect's structure is a minimum from a search about one site. It needn't be the lowest there, nor its charge the stable one. The cell has one defect for about 100 O, and a uniform background cancels any charge. Its O are matched to the perfect film's by the least movement, which also names any vacant site, and a distance from the defect is from the nearest of that site and its H. r²SCAN and LAK are meta-GGAs, and HSE06 is a screened hybrid. A shift is a core electron's binding energy, as XPS sees it, less its element's mean in the perfect cell. An initial-state shift has no hole, and is that of the depth of r²SCAN's 1s level, for the metals too. A shift with the hole comes from the cost in total energy of taking an electron from one atom's O 1s, In 3d, Ga 2p or Zn 2p shell and out of the cell, while the valence electrons relax, without spin, and the atoms and the other core electrons are held. That cost less the 1s level's depth is set against its mean over eight O, or two atoms of that metal, drawn at random from the perfect cell, and the difference is added to the initial-state shift. A defect's cell is aligned with the perfect one on the levels of the half of the atoms that lie furthest from the defect. The atoms described are any hydroxyl's O, the nearest metal to any H on metal and, where electrons are trapped, the nearby metal or pair of metals whose spheres gain most s electrons in r²SCAN. Beside an H, those must also match the metals that hold the electrons in our DFT code. If that leaves no O or no metal, the most changed one is added, which is that within 4 Å whose 1s level the defect moves most, up or down. In, Ga and Zn count as bonded to O within 2.65, 2.35 and 2.5 Å, and to H within 2.45, 2.2 and 2.25, and H to O within 1.3.", "film's_making": "The film is modelled by 8 cubic, periodic and stoichiometric cells of 168 atoms, with no surface and no hydrogen of their own. A learned potential cooled each from a melt, at 10 K/ps from 1,900 to 700 K, in a swollen box that it then released, which left it less dense, with wider voids. r²SCAN relaxed the cells to zero pressure, though a cube keeps a shear stress of about 1 GPa, and aged them: it put a vacancy (neutral, and +2) or a proton at each O, or a hydride beside each metal atom, relaxed, undid that and relaxed again, and kept any form that was over 0.04 eV lower with no O–O or metal–metal bond. A wider search can still find lower ones. A sputtered or ALD film isn't made so, and its structure may differ.", "known_errors": "An initial-state shift can have the wrong sign beside a defect: in our first 450 or so defects, r²SCAN's hole added 0.4 to 1.0 eV at a hydroxyl, and took 0.3 to 1.0 eV from a metal with trapped electrons, 0.2 ± 0.1 from a hydride's metal and 0.1 ± 0.2 from an O beside a vacancy. Beside a charged defect that was alone, with no free carriers, the shifts would be roughly 0.2 eV higher for each positive charge and lower for each negative one, which can be 100% of them, and that isn't added. The few drawn atoms leave the zero of the shifts with a hole unsure by about 0.04 eV, or 8% of a shift of 0.5 eV. In five defects' cells, a cutoff of 600 eV or four k-points moved r²SCAN's shifts by at most 0.01 eV, or 2% of their mean size. Between gases, such shifts were within about 5% of those of PySCF with all electrons, though each metal had only two or three gases. No larger cell was tried, and no second code has repeated a film.", "lab_check": "Against hydroxyls' measured O 1s shifts in eight crystalline hydroxides and oxyhydroxides, r²SCAN's were 14% (0.16 eV) off on average, mostly too small, which passes our bar of 25%. LAK's and HSE06's were 12% off. In amorphous InGaZnO₄, ZnGa₂O₄ and ZnAl₂O₄, seven separations of O 1s from a metal's line, less the same in that metal's own oxide, were 92% (0.23 eV) off in r²SCAN, which misses that bar, though the sources themselves scatter by 0.1 to 0.3 eV. The shifts of metal–metal bonds in GaSe and InSe had the right sign and were 33% too small, but are too few for a test. No shift at a vacancy or a hydride was checked.", "series": "XPS shifts: added H atoms in amorphous InGaZnO₄ of low density (5.53 g/cm³)", "cell": {"name": "cell 3, site 129", "atoms_with_no_defect": "In24 Ga24 Zn24 O96", "side_Å": 13.13, "film's_density_g/cm³": 5.53}, "charge": "−1", "hydrogen_is": "a hydroxyl", "atoms_within_4_Å_of_the_defect_or_described_below,_by_their_numbers_in_this_cell,_xyz_in_Å": "H 168: 0.00 0.00 0.00; O 115: 0.89 0.38 0.15; O 112: -1.70 -0.65 0.08; Ga 38: 0.70 2.33 -0.03; Zn 63: -1.58 0.49 1.83; Zn 58: 1.94 -0.62 1.42; O 144: -0.96 2.10 0.91; Zn 56: 1.69 -1.40 -1.86; O 160: 2.05 -2.11 0.03; O 107: 0.40 2.27 -1.97; O 143: 0.39 -0.39 -3.05; Ga 43: -1.84 -2.50 0.01; Ga 35: -3.25 -0.33 -0.95; O 129: -0.16 -2.85 1.93; O 145: 2.79 0.22 -2.07; Ga 37: 1.45 1.14 -2.97; O 85: -0.46 -3.49 -0.75; O 153: 1.26 1.99 2.73; Ga 46: 0.87 -3.46 0.56; O 84: 2.58 2.62 0.10; Ga 25: -2.36 2.88 0.03; Ga 32: -1.36 -0.46 -3.56; O 162: -2.87 0.21 -2.70; O 166: -3.61 1.58 -0.37; O 113: 1.95 -1.14 3.29; Zn 57: -2.26 -1.59 3.02", "about_this_form": ["In r²SCAN this form's highest filled level lies over the conduction edge or within 0.3 eV of it, so in a larger cell the band may take its electrons.", "Its H is bonded as at charge +1, and metals nearby trap the two further electrons. Except in Ga-rich films with no In, such forms nearly always lie over their site's form at +1 in HSE06, even with the Fermi level at the conduction edge.", "The film doesn't go back once this defect is undone, so its changes include a lasting rearrangement."], "atoms": [{"line": "O 1s of atom 115", "is": "a hydroxyl's O", "neighbours_(and_how_many_O_each_metal_has)": "Zn at 1.93 Å (4 O), Ga at 1.96 Å (5 O); H at 0.981 Å", "from_the_defect_Å": 0.98, "in_the_perfect_film": "Zn at 1.92 Å (4 O), Zn at 1.99 Å (4 O), Zn at 2.03 Å (5 O), In at 2.29 Å (6 O)", "moved_from_there_Å": 3.13, "initial-state_shift_in_r²SCAN_eV": 0.14, "of_which_the_change_from_the_perfect_film_eV": 0.28, "shift_with_the_hole_eV": {"r²SCAN": 0.81, "LAK": 0.91, "HSE06": 0.77}}, {"line": "Zn 2p of atom 57", "is": "a metal with a share of the trapped electrons", "neighbours": "O at 2.00, 2.07 and 2.21 Å; nearest metal Zn at 2.49 Å", "from_the_defect_Å": 4.1, "in_the_perfect_film": "O at 1.92, 2.03, 2.04, 2.20 and 2.35 Å; nearest metal Zn at 2.70 Å", "moved_from_there_Å": 0.4, "s_electrons_gained_in_r²SCAN": 0.12, "initial-state_shift_in_r²SCAN_eV": 0.68, "of_which_the_change_from_the_perfect_film_eV": 0.6, "shift_with_the_hole_eV": {"r²SCAN": -0.05, "LAK": -0.07, "HSE06": -0.17}}, {"line": "Zn 2p of atom 63", "is": "a metal with a share of the trapped electrons", "neighbours": "O at 1.96, 2.09 and 2.34 Å; nearest metal Zn at 2.49 Å", "from_the_defect_Å": 2.47, "in_the_perfect_film": "O at 1.92, 1.93, 2.03 and 2.03 Å; nearest metal Zn at 2.85 Å", "moved_from_there_Å": 0.31, "s_electrons_gained_in_r²SCAN": 0.11, "initial-state_shift_in_r²SCAN_eV": 0.57, "of_which_the_change_from_the_perfect_film_eV": 0.88, "shift_with_the_hole_eV": {"r²SCAN": -0.2, "LAK": -0.22, "HSE06": -0.3}}], "other_atoms_within_4_Å": {"columns": "the atom (and its neighbours), its distance from the defect in Å, its initial-state shift in r²SCAN, and the change in that from the perfect film, in eV", "rows": ["O 112 (Ga2Zn) 1.83 -0.16 0.05", "Ga 38 (5 O, was 4 O) 2.43 -0.15 -0.42", "Zn 58 (4 O) 2.48 0.32 -0.08", "O 144 (Ga2Zn) 2.49 -0.33 -0.49", "Zn 56 (4 O) 2.88 -0.33 -0.28", "O 160 (GaZn3) 2.94 0.53 -0.27", "O 107 (Ga3) 3.03 -0.15 -0.30", "O 143 (Ga2Zn) 3.09 -0.22 -0.21", "Ga 43 (4 O, was 5 O) 3.11 0.04 0.01", "Ga 35 (5 O) 3.40 -0.25 -0.03", "O 129 (InGaZn, was Ga2Zn3) 3.44 -0.40 -0.25", "O 145 (InGaZn) 3.48 -0.45 -0.19", "Ga 37 (4 O) 3.50 -0.44 -0.10", "O 85 (InGa2) 3.60 0.29 0.07", "O 153 (In3) 3.61 -0.04 0.37", "Ga 46 (4 O) 3.61 0.15 -0.31", "O 84 (In3Ga) 3.68 -0.10 -0.35", "Ga 25 (4 O) 3.72 -0.26 -0.34", "Ga 32 (4 O) 3.84 -0.05 0.09", "O 162 (InGa2) 3.95 0.26 0.14", "O 166 (InGa2Zn) 3.96 -0.22 -0.39", "O 113 (In3Zn) 3.99 0.42 0.34"]}, "initial-state_shifts_in_r²SCAN_of_the_cell's_95_O_other_than_a_hydroxyl's": {"mean_change_from_the_perfect_film_of_the_13_within_4_Å_eV": -0.11, "greatest_eV": {"here": 0.86, "at_the_same_sites_in_the_perfect_film": 0.8}, "number_over_+0.8_eV": {"here": 1, "at_the_same_sites_in_the_perfect_film": 1}}, "rough_addition_to_the_shifts_beside_the_defect_if_it_were_alone,_with_no_background_or_free_carriers,_as_a_point_charge_in_the_film's_calculated_static_permittivity_eV": -0.24, "mean_seconds_for_one_hole_on_16_vCPUs,_with_the_last_two_starting_from_r²SCAN's_orbitals": {"the start in PBEsol": 248, "r²SCAN": 412, "LAK": 440, "HSE06": 2251}, "run_times": ["r²SCAN ground state, with core levels and field gradients, in VASP, 2 runs (168 to 169 atoms): 432 to 896 s each on 16 vCPUs (AMD EPYC).", "single points with a core hole in r²SCAN, then LAK, then HSE06, in VASP, 3 runs (169 atoms): 2,946 to 3,585 s each on 16 vCPUs (AMD EPYC, Intel Xeon).", "LAK ground state, with core levels and field gradients, in VASP (169 atoms): 724 s on 16 vCPUs (Intel Xeon).", "HSE06 ground state, with core levels and field gradients, in VASP (169 atoms): 2,745 s on 16 vCPUs (AMD EPYC)."]}